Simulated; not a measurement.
{"formula": "Co3Ir", "space_group": "P6_3/mmc", "property": "electric field gradients and quadrupole couplings", "method": {"name": "r²SCAN", "program": "dft", "known_error": "These runs use the DFT code's usual PAW data, as the ground state did."}, "notes": ["The gradients are for atoms at rest. Vzz is the tensor's principal value of largest size. A coupling is the size of eQVzz/h, for the isotope's tabulated quadrupole moment Q (Stone, IAEA, INDC(NDS)-0833, 2021).", "Spin–orbit coupling is left out, which can move the gradients at and beside Ir. In our tests it moved some heavy elements' by next to nothing, and Bi's in Bi₂Se₃ by over half.", "The gradients are those of the magnetic state, whose order, uneven filling of the orbitals or slight distortion can give a site a gradient or an asymmetry that the structure's symmetry forbids. Where it makes a site's atoms differ, the largest is given. An NQR line leaves out the hyperfine field of that order, which would split it.", "The remaining notes are on the crystal's structure and ground state.", "r²SCAN puts the magnetic metals Cr, Fe and Co too low in energy beside many of their compounds, so one that has been made can seem unstable, most of all where that element is among its competing phases.", "The magnetic orders were compared without spin–orbit coupling, which is strong on Ir, and can change which is lowest.", "r²SCAN can give a metal moments that are too large, or that the real one lacks, and can choose the wrong order."], "caution": "Some of these results are doubtful; see the notes after them.", "structure": {"cell": {"a": 5.144, "c": 4.113}, "sites": [["Co", "6h", 0.8377, 0.6754, 0.25], ["Ir", "2c", "1/3", "2/3", 0.25]], "relaxed_in": "r²SCAN", "starting_structure": "a calculated one from the Open Quantum Materials Database"}, "values": {"sites": {"Co": {"Vzz_1e21_V_per_m2": 0.76, "asymmetry": 0.1, "isotope": "59Co", "quadrupole_coupling_size_MHz": 7.67, "highest_NQR_line_MHz": 1.64}, "Ir": {"Vzz_1e21_V_per_m2": 0.29, "asymmetry": 0.0, "Vzz_axis": "along c", "isotope": "191Ir", "quadrupole_coupling_size_MHz": 5.75, "highest_NQR_line_MHz": 2.87}}}, "ground_state": {"method": "r²SCAN", "program": "dft", "energy_above_hull_meV_per_atom": 16, "magnetic_order": "ferromagnetic"}, "notes_on_the_results": {"notes": ["At Ir, a coarser mesh of k-points changes the gradient by 12%.", "By Löwdin's projections in the DFT code, Ir's d orbitals hold 8.15 electrons, and dxy + dx²−y² − (dxz + dyz)/2 − dz² is 0.00, with z along the axis of Vzz. These counts move charge from anions to cations, so they compare only between sites with like neighbours, and to about 0.03 electron. A positive imbalance makes Vzz more positive, but uneven p orbitals, which aren't counted, often outweigh it.", "The gradient at Ir is less sure than the known error says.", "At Co, a coarser mesh of k-points may change the gradient by up to a quarter, or by 0.04 × 10²¹ V/m² where it is small."]}, "run_times": {"this_property": ["r²SCAN single point with electric field gradients (8 atoms, 5,120 k-points, spin-polarised): 75 s on 16 vCPUs (Intel Xeon).", "r²SCAN single point with electric field gradients on a coarser k-mesh as a check (8 atoms, 2,352 k-points, spin-polarised): 3.3 min on 4 vCPUs (Intel Xeon).", "r²SCAN single point (8 atoms, 1,200 k-points, spin-polarised): 78 s on 4 vCPUs (AMD EPYC).", "Together these used 38 vCPU-minutes."]}}